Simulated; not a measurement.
{"formula": "Ru2HfSn", "space_group": "Fm-3m", "property": "relaxed structure and ground state", "method": {"name": "r²SCAN", "program": "dft", "spin_orbit_shift_from": {"band gap": "r²SCAN+SOC", "formation energy": "r²SCAN+SOC"}, "in_general": "The crystal is relaxed with density functional theory in a plane-wave PAW code, using r²SCAN, a meta-GGA functional, with spin. DFT starts from a learned potential's guess (PET-MAD or PET-OMat) where that lies near the starting structure, and from the starting structure too where the guess goes far. A few collinear magnetic orders are tried wherever a moment survives, and the relaxation keeps the starting symmetry unless such an order lowers it. All this is at 0 K, for perfectly ordered crystals, without zero-point energy, spin–orbit coupling, a Hubbard U or long-range dispersion forces.", "caveats": ["Grey tin, the reference for Sn, really lies about 0.02 eV per atom below white tin, the metal (Mehl et al., arXiv:2010.07168), and r²SCAN makes that 0.13. So a metal's formation energy can be about 0.1 eV too high for each Sn atom, as our fit to measured intermetallics also finds, with a wide scatter. That changes its energy above competing phases only as far as elemental Sn is one of those competing phases.", "In tests, the formation energies of hafnium's oxides and nitrides differed by up to 0.07 eV per atom between programs that used the same functional."]}, "notes": ["Grey tin, the reference for Sn, really lies about 0.02 eV per atom below white tin, the metal (Mehl et al., arXiv:2010.07168), and r²SCAN makes that 0.13. So a metal's formation energy can be about 0.1 eV too high for each Sn atom, as our fit to measured intermetallics also finds, with a wide scatter. That changes its energy above competing phases only as far as elemental Sn is one of those competing phases."], "structure": {"cell": {"a": 6.403}, "sites": [["Ru", "8c", 0.25, 0.25, 0.25], ["Hf", "4a", 0, 0, 0], ["Sn", "4b", 0.5, 0.5, 0.5]], "relaxed_in": "r²SCAN", "starting_structure": "a calculated one from the Materials Project", "before_relaxation": {"space_group": "Fm-3m", "cell": {"a": 6.402}, "sites": [["Ru", "8c", 0.25, 0.25, 0.25], ["Hf", "4a", 0, 0, 0], ["Sn", "4b", 0.5, 0.5, 0.5]]}}, "values": {"volume_Å3_per_atom": 16.41, "density_g_per_cm3": 12.63, "formation_energy_eV_per_atom": -0.683, "cohesive_energy_eV_per_atom": 6.24, "band_gap_eV": 0.0, "formation_energy_with_spin_orbit_eV_per_atom": -0.685, "band_gap_with_spin_orbit_eV": 0.0, "magnetic_order": "none"}, "notes_on_the_results": {"notes": ["Relaxed Ru₂HfSn: space group Fm-3m, 4 atoms in the primitive cell, 16.41 Å³ per atom, 12.63 g/cm³", "Neighbours: Ru has 4 Hf at 2.77 Å, 4 Sn at 2.77 Å and 6 Ru at 3.20 Å. Hf has 8 Ru at 2.77 Å and 6 Sn at 3.20 Å. Sn has 8 Ru at 2.77 Å and 6 Hf at 3.20 Å.", "Formation energy: −0.683 eV per atom, from hcp Ru (space group P6_3/mmc), hcp Hf (space group P6_3/mmc) and grey Sn (space group Fd-3m).", "Magnetism: no moments. No lower state came from starting with parallel spins.", "Band gap (r²SCAN): none, as the valence and conduction bands overlap, by at least 0.10 eV. The density of states at the Fermi level, averaged over about 0.1 eV, is 0.03 per eV per atom.", "Band gap in r²SCAN, with spin–orbit coupling: none, as the valence and conduction bands overlap by at least 0.09 eV. Without it there is none, as they overlap by at least 0.10 eV. The two overlaps come from different k-points, so a change in them needn't all be the coupling's. The coupling hardly changes the density of states at the Fermi level.", "In r²SCAN the coupling lowers the formation energy by 0.002 eV per atom, to −0.685."]}, "run_times": {"this_calculation": ["The learned potential PET-MAD, first guess at the structure, which DFT may not use (4 atoms): 13 s on 4 vCPUs (AMD EPYC).", "r²SCAN single point, 4 runs (4 atoms): from 4 s to 7 s (both of those: 8×8×8 k-mesh, spin-polarised, light settings) on 4 vCPUs, summing to 22 s.", "r²SCAN relaxation, 2 runs (4 atoms): 7 s (15×15×15 k-mesh, 2 steps) and 14 s (8×8×8 k-mesh, 5 steps) on 4 vCPUs (AMD EPYC).", "r²SCAN single point with band energies, 3 runs (4 atoms, 9×9×9 k-mesh): from 6 s (bands at 11 k-points) to 14 s (bands at 376 k-points) on 4 vCPUs (Intel Xeon), summing to 30 s.", "r²SCAN single point with density of states (4 atoms, 13×13×13 k-mesh): 5 s on 4 vCPUs (AMD EPYC).", "r²SCAN+SOC single point with density of states (4 atoms, 13×13×13 k-mesh): 7 s on 16 vCPUs (AMD EPYC).", "r²SCAN+SOC single point with band energies (4 atoms, 13×13×13 k-mesh, bands at 7 k-points): 14 s on 4 vCPUs (Intel Xeon).", "Together these used 8.9 vCPU-minutes."]}}